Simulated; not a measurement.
{"formula": "CdS2", "space_group": "Pa-3", "property": "point defect", "of": {"defect": "Br on S's site"}, "method": {"name": "HSE06 supercell at one k-point, with the atoms held where r²SCAN left them after a search in PBEsol, and corrected for its size", "program": "VASP 6.6.1, with our DFT code for the band gap and the permittivities, and pydefect 0.10.1 for the correction", "known_error": "Twenty donors' levels were 0.13 eV from measured ones on average, but the eight deeper than 0.1 eV were 0.3 off and the worst 1.2; it binds localised holes less deeply than our study in r²SCAN, by up to 2 eV in the widest gaps."}, "notes": ["Charges from +1 to −1 were calculated, in a supercell of 48 atoms whose images lie 11.0 Å apart. There, at one mean-value k-point, away from Γ, VASP relaxed ten defect structures with PBEsol, and then, with r²SCAN, the best at each charge that the defect held. A relaxation stops, often at its first step in the second functional, once it is predicted to gain under 4 meV more in the first or 8 meV in the second, and that gain is counted. One that runs out of steps may have up to 50 meV left. The size correction (after Kumagai and Oba) uses a static permittivity of 13.0.", "Only the nearest neighbours are listed, so longer bonds may be left out.", "The remaining notes are on the crystal's structure and ground state.", "The gap in r²SCAN is typically 20 to 30% too narrow, by our tests."], "caution": "Some of these results are doubtful; see the notes after them.", "values": {"host_band_gap_eV": 2.2, "stable_charges": [1, 0, -1], "transition_levels": [{"charges": "+1/0", "above_valence_band_eV": 0.29, "below_conduction_band_eV": 1.91}, {"charges": "0/-1", "above_valence_band_eV": 0.57, "below_conduction_band_eV": 1.63}]}, "structure": {"cell": {"a": 6.346}, "sites": [["Cd", "4a", 0, 0, 0], ["S", "8c", 0.4054, 0.4054, 0.4054]], "relaxed_in": "r²SCAN", "starting_structure": "a calculated one from the Materials Project"}, "ground_state": {"method": "r²SCAN", "program": "our DFT code", "energy_above_hull_meV_per_atom": 51, "magnetic_order": "none"}, "notes_on_the_results": {"notes": ["VASP then ran HSE06 on four of the defect's structures and on the perfect cell, with the atoms held. Those are the states that were stable in r²SCAN or might become so, and the hybrid hasn't tested any other charge. The valence-band top is the perfect cell's highest level, moved by r²SCAN's step from its k-point to the true top, and the gap of 2.2 eV is HSE06's by our DFT code.", "As the Fermi level rises through the gap, the defect's charge goes from +1 to 0, then −1. (+1/0) lies 0.29 eV above the valence-band top and 1.91 eV below the conduction-band bottom. (0/−1) lies 0.57 eV above the valence-band top and 1.63 eV below the conduction-band bottom.", "Counting from the valence-band top, the study from r²SCAN's energies, in the same gap, has (+1/0) unsettled at 0.11 eV; (0/−1) at 0.69 eV. That study's energy at a charge of 0 isn't plain r²SCAN's, whose self-interaction tends to spread a carrier. The trapped hole's energy is taken from its orbital, as calculated in the same structure without that carrier.", "At a charge of +1, it has 1 S at 2.23 Å, where S had 1 S at 2.08 Å. At a charge of 0, with one unpaired electron and 63% of the atoms' spin on one S, it has 3 Cd at 2.81 Å and 1 S at 2.82 Å, where S had 1 S at 2.08 Å and 3 Cd at 2.71 Å, and lies 0.3 Å off the site. At a charge of −1, it has 3 Cd at 2.78 Å and 1 S at 3.27 Å, where S had 1 S at 2.08 Å and 3 Cd at 2.71 Å, and one S atom has moved 1.0 Å away from the defect's site.", "With self-interaction taken out, the study in r²SCAN traps a hole 0.69 eV from the valence-band top, at a charge of 0. Methods can differ by half an eV or more on such a carrier, even on one structure."]}, "run_times": {"this_property": ["Our DFT code, r²SCAN single point (12 atoms, 54 k-points): 6 s on 4 vCPUs (Intel Xeon).", "Our DFT code, HSE06 single point with band energies (12 atoms, 54 k-points, bands at 2 k-points): 40 s on 16 vCPUs (AMD EPYC).", "Our DFT code, r²SCAN single point with band energies (12 atoms, 5×5×5 k-mesh, bands at 4 k-points): 6 s on 4 vCPUs (AMD EPYC).", "Our DFT code, r²SCAN DFPT Γ-point phonons, permittivity and Born charges with their ground state (12 atoms, 54 k-points, further k-points of its own for the field's response): 17 s on 16 vCPUs (AMD EPYC).", "pydefect, finite-size charge corrections, 16 runs: 2 to 3 s each on 4 vCPUs (AMD EPYC), summing to 41 s.", "Its runs, timed or not, include those on the perfect crystal, and the semilocal search for the defect's structures."]}}